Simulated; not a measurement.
{"material": "amorphous Si₇₇Al₂₃ oxide", "nominal_atomic_percent": {"Al": 7.97, "O": 65.34, "Si": 26.69}, "how_its_cells_were_made": "The learned potential PET-MAD-S 1.6 cooled 6 melts of about 100 atoms (starting temperature 4100 to 4400 K) at 91 to 98 K/ps, with its pressure corrected to DFT's, to 45% of their starting temperature, and then to 300 K in a few ps. VASP, in r²SCAN+rVV10 without spin, then relaxed each glass's atoms and volume at 0 K. Springs kept the hot anions from pairing. So fast a quench leaves more disorder than a real glass has, and the composition may really crystallise or unmix.", "cells": 6, "density": {"method": "The volume that VASP's r²SCAN+rVV10 gave after the learned potential's quench.", "known_error": "It was 4% from the measured density (root mean square) in 45 oxide glasses and dense films.", "caution": "Some of these results are doubtful; see the notes after them.", "g_per_cm3": 2.35, "notes_on_the_results": {"caution": ["In cell 5, 8.7% of the volume lies over 2.2 Å from any atom, where another cell of this glass has 2%. Such holes can put the density, the conductivity and the dielectric constants far under a dense film's."]}}, "thermal_conductivity": {"method": "Calculated by the harmonic theory of Allen and Feldman, in r²SCAN+rVV10 without spin, by our plane-wave PAW DFT code. That relaxed each cell's atoms again at its volume, to 0.003 eV/Å, and found its force constants by perturbation theory, at 500 eV and Γ. They were interpolated to 4×4×4 wavevectors, with the long-ranged forces of the Born charges. A mode's diffusivity sums its couplings to the others by the heat flux, and we gave that sum's delta function a Gaussian's standard deviation of 1.5 meV, which is four spacings of the lower half of the modes. The modes have Bose–Einstein statistics, and the structure is frozen at every temperature. Anharmonicity, the long free paths of sound waves, any electrons' heat and a film's interfaces are left out.", "known_error": "It usually reads low, and it failed its check on films. For about 55 bulk oxide glasses at room temperature, it gave a median 0.8 of the measured value, and 0.65 to 1.1 for eight in ten. About a quarter of those were measured as diffusivities, which we multiplied by our own heat capacities. For 19 oxide and nitride films the median was 0.8 too, but that range was 0.5 to 1.6, and it predicted the changes between one laboratory's films no better than assuming none. In–Zn and In–Ga–Zn oxides read 0.45 to 0.75, and no oxide of Hf or Zr could be checked. Other temperatures are nearly unchecked, and the cold values can be much lower still, as Si₃N₄'s was at 100 K.", "numerical_tests": "In tests on three to fourteen oxide cells each, other k-points, a higher cutoff or HSE06 moved the value at 300 K by under 2%. Twice the atoms moved Al₂O₃'s by 2%, and SiO₂'s by −1 ± 8%. VASP's force constants, with our own sum, agreed within 3% in two cells.", "at_300_k_w_per_m_k": 0.939, "its_standard_error_over_the_cells": 0.03, "by_cell_at_300_k_w_per_m_k": {"1": 0.96, "2": 0.968, "3": 0.955, "4": 1.04, "5": 0.81, "6": 0.896}, "thermal_diffusivity_at_300_k_mm2_per_s": 0.535, "by_temperature_w_per_m_k": {"100 K": 0.458, "150 K": 0.643, "200 K": 0.773, "250 K": 0.868, "300 K": 0.939, "400 K": 1.04, "500 K": 1.1, "600 K": 1.14}}, "minimum_thermal_conductivity": {"method": "Cahill and Pohl's formula, for comparison, with the speeds of sound from Voigt's averages of VASP's r²SCAN+rVV10 elastic constants. For those a learned potential proposed how the ions follow a strain.", "known_error": "For about 75 oxides and nitrides, the value at 300 K was a median 1.0 times the measured one, and 0.7 to 1.6 for eight in ten. Such cells' Young's moduli average about a fifth under the measured ones, so the speeds are probably a tenth low.", "longitudinal_and_transverse_speeds_km_per_s": [6.02, 3.59], "at_300_k_w_per_m_k": 1.1, "at_high_temperature_w_per_m_k": 1.3}, "thermodynamics": {"method": "Our harmonic sums over the same r²SCAN+rVV10 modes of our DFT code, at constant volume.", "known_error": "They weren't checked against measurements. They leave out anharmonicity, expansion, the glass transition and the configurational entropy.", "heat_capacity_j_per_g_k": {"100 K": 0.262, "150 K": 0.416, "200 K": 0.546, "250 K": 0.655, "300 K": 0.747, "400 K": 0.885, "500 K": 0.979, "600 K": 1.04}, "vibrational_entropy_at_300_k_j_per_k_and_mole_of_atoms": 14.1, "zero_point_energy_mev_per_atom": 102.0}, "vibrations": {"method": "Our sums over the same harmonic r²SCAN+rVV10 modes and Allen–Feldman diffusivities of our DFT code, with the cells pooled. A participation ratio is 1 where all atoms share a mode's energy equally.", "known_error": "They weren't checked against measurements. In four cells of various glasses, VASP's wavenumbers agreed within about 5 cm⁻¹ (root mean square). So small a cell describes the lowest band poorly, and overstates a localised mode's participation ratio.", "columns": ["per cent of the modes", "their mean diffusivity in mm²/s", "per cent of the conductivity at 300 K", "their mean participation ratio at Γ", "per cent of the infrared intensity at Γ, by the Born charges of every cell"], "by_wavenumber_per_cm": {"0 to 100": [5.6, 0.969, 16.7, 0.47, 0.1], "100 to 200": [11.5, 0.791, 27.1, 0.5, 0.5], "200 to 300": [12.6, 0.615, 21.5, 0.48, 1.8], "300 to 400": [13.4, 0.458, 15.2, 0.47, 4.5], "400 to 500": [11.3, 0.33, 8.1, 0.45, 10.5], "500 to 600": [5.9, 0.307, 3.2, 0.38, 3.5], "600 to 700": [5.9, 0.345, 3.0, 0.34, 5.0], "700 to 800": [7.8, 0.29, 2.6, 0.31, 6.6], "800 to 900": [6.0, 0.166, 1.0, 0.21, 8.1], "900 to 1000": [2.8, 0.061, 0.1, 0.07, 9.2], "1000 to 1100": [8.0, 0.156, 0.6, 0.18, 33.6], "1100 to 1200": [7.0, 0.266, 0.7, 0.21, 13.2], "1200 to 1300": [2.2, 0.245, 0.2, 0.11, 3.5]}}, "dielectric_response": {"method": "Perturbation theory in r²SCAN+rVV10 by our DFT code, on a shifted 2×2×2 mesh, with the ions' part from the harmonic modes at Γ. One soft mode can dominate that part in a cell, so these are medians over every cell.", "known_error": "These weren't themselves checked against measurements. In 356 oxide cells both constants were a median 2% above those of a method in VASP, whose static constant erred by about 25% against measured oxides. That one was 1.6 to 1.8 times too high for five of nine films with much La or Zr, and only 0.4 to 0.6 of the four highest measured constants, those of Nb₂O₅, SrTa₂O₆, LaLuO₃ and a bismuth borate.", "electronic_dielectric_constant": 2.21, "static_dielectric_constant": 4.3, "mean_born_charges_e": {"Al": 2.64, "O": -1.62, "Si": 3.19}}, "run_times": ["r²SCAN+rVV10 relaxation, perturbation theory with a field and Allen–Feldman sums in our DFT code, 6 runs (98 to 101 atoms): 390 to 800 s each on 16 vCPUs (AMD EPYC)."]}